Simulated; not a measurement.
{"series": "Loss of chd from Ir(chd)Z as a neutral molecule, in the gas", "what_changes": "the ligand Z, which stays", "about": "These values are gathered from the members' own records, and the series may have further members that aren't given here. A pair of members is compared in the methods that have both. The methods disagree on it if two put it in opposite orders, each by more than any stated margin, and it's otherwise too close to tell if one is within that margin. Signs are counted likewise. A percentage is null where the mean size is within the margin. Agreement between methods doesn't show that they're right.", "quantities": [{"quantity": "the reaction's enthalpy at 298 K, in kJ/mol", "methods_and_checks": ["Single points, in Gaussian bases, on PBE0-D3(BJ) structures, with shared vibrational and spin–orbit terms. CCSD(T) is in a triple-zeta basis, with MP2's correction to quadruple zeta. A member may never have been made. The check that follows covers only the members that are marked as within it. On 25 measured binding enthalpies of neutral ligands (mostly CO on transition metals, and amines and ethers on group 13), ωB97M-V is off by a mean of 13 kJ/mol (12%), and misses the marks that were set beforehand."], "members": [{"member": "IrCp(chd) (Z = Cp)", "ωB97M-V": 453.3, "PBE0-D3(BJ)": 465.7, "r²SCAN-D4": 455.0, "ωB97M(2)": 499.6, "CCSD(T)": 472.4}, {"member": "Ir(MeCp)(chd) (Z = MeCp, methylcyclopentadienyl)", "ωB97M-V": 456.5, "PBE0-D3(BJ)": 466.5, "r²SCAN-D4": 453.4, "ωB97M(2)": 500.8, "CCSD(T)": 473.0}, {"member": "Ir(EtCp)(chd) (Z = EtCp, ethylcyclopentadienyl)", "ωB97M-V": 454.4, "PBE0-D3(BJ)": 463.8, "r²SCAN-D4": 450.4, "ωB97M(2)": 497.0, "CCSD(T)": 469.5}, {"member": "Ir(C5Me5)(chd) (Z = C5Me5, pentamethylcyclopentadienyl)", "ωB97M-V": 453.9, "PBE0-D3(BJ)": 459.1, "r²SCAN-D4": 439.0, "ωB97M(2)": 489.2, "CCSD(T)": 461.2}, {"member": "Ir(allyl)(chd) (Z = allyl, allyl)", "ωB97M-V": 317.8, "PBE0-D3(BJ)": 325.5, "r²SCAN-D4": 327.3, "ωB97M(2)": 344.3, "CCSD(T)": 313.6}, {"member": "Ir(acac)(chd) (Z = acac, acetylacetonato)", "ωB97M-V": 401.3, "PBE0-D3(BJ)": 412.6, "r²SCAN-D4": 411.5, "ωB97M(2)": 436.4, "CCSD(T)": 416.9}, {"member": "Ir(hfac)(chd) (Z = hfac, hexafluoroacetylacetonato)", "ωB97M-V": 409.1, "PBE0-D3(BJ)": 418.6, "r²SCAN-D4": 417.0, "ωB97M(2)": 441.5}, {"member": "Ir(thd)(chd) (Z = thd, 2,2,6,6-tetramethyl-3,5-heptanedionato)", "ωB97M-V": 403.9, "PBE0-D3(BJ)": 414.8, "r²SCAN-D4": 412.8, "ωB97M(2)": 437.6}, {"member": "Ir(Me-amd)(chd) (Z = Me-amd, N,N'-dimethylacetamidinato)", "ωB97M-V": 399.3, "PBE0-D3(BJ)": 413.4, "r²SCAN-D4": 416.2, "ωB97M(2)": 437.8, "CCSD(T)": 417.2}, {"member": "Ir(iPr-amd)(chd) (Z = iPr-amd, N,N'-diisopropylacetamidinato)", "ωB97M-V": 404.6, "PBE0-D3(BJ)": 418.2, "r²SCAN-D4": 417.2, "ωB97M(2)": 441.2, "CCSD(T)": 420.7}], "agreement": {"margin": 4.0, "all methods": {"on_each_member's_sign": {"agree": 10, "disagree": 0}, "on_each_pair's_order": {"agree": 30, "disagree": 0, "too_close_to_tell": 15}}, "PBE0-D3(BJ) against ωB97M-V": {"on_each_member's_sign": {"agree": 10, "disagree": 0}, "on_each_pair's_order": {"agree": 32, "disagree": 0, "too_close_to_tell": 13}, "mean_difference": 10.4, "mean_absolute_difference_as_percent_of_the_mean_size": 2.5, "mean_absolute_difference_in_changes_between_members_as_percent_of_their_mean_size": 7.0}, "r²SCAN-D4 against ωB97M-V": {"on_each_member's_sign": {"agree": 10, "disagree": 0}, "on_each_pair's_order": {"agree": 31, "disagree": 0, "too_close_to_tell": 14}, "mean_difference": 4.57, "mean_absolute_difference_as_percent_of_the_mean_size": 2.2, "mean_absolute_difference_in_changes_between_members_as_percent_of_their_mean_size": 24.1}, "ωB97M(2) against ωB97M-V": {"on_each_member's_sign": {"agree": 10, "disagree": 0}, "on_each_pair's_order": {"agree": 30, "disagree": 0, "too_close_to_tell": 15}, "mean_difference": 37.1, "mean_absolute_difference_as_percent_of_the_mean_size": 8.9, "mean_absolute_difference_in_changes_between_members_as_percent_of_their_mean_size": 15.5}, "CCSD(T) against ωB97M-V": {"on_each_member's_sign": {"agree": 8, "disagree": 0}, "on_each_pair's_order": {"agree": 19, "disagree": 0, "too_close_to_tell": 9}, "mean_difference": 12.9, "mean_absolute_difference_as_percent_of_the_mean_size": 3.3, "mean_absolute_difference_in_changes_between_members_as_percent_of_their_mean_size": 15.2}}}]}